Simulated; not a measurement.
{"formula": "C3H5N5O6", "space_group": "P-1", "property": "band gap", "method": {"name": "HSE06, without phonons or spin–orbit coupling, but for the values that name the coupling", "program": "dft", "known_error": ""}, "notes": ["Coordinates of k are in the reciprocal axes of the conventional cell."], "structure": {"cell": {"a": 6.521, "b": 7.966, "c": 8.424, "alpha": 63.09, "beta": 84.7, "gamma": 66.86}, "sites": [["C", "2i", 0.0467, 0.0063, 0.2577], ["C", "2i", 0.1547, 0.1055, 0.1044], ["C", "2i", 0.3214, 0.2853, 0.9338], ["H", "2i", 0.196, 0.4172, 0.1709], ["H", "2i", 0.2145, 0.2826, 0.4798], ["H", "2i", 0.3583, 0.4305, 0.4505], ["H", "2i", 0.4054, 0.3879, 0.8664], ["H", "2i", 0.4607, 0.2448, 0.3857], ["O", "2i", 0.08, 0.6997, 0.501], ["O", "2i", 0.1946, 0.5013, 0.2306], ["O", "2i", 0.2606, 0.7037, 0.846], ["O", "2i", 0.2789, 0.9606, 0.604], ["O", "2i", 0.309, 0.1714, 0.8623], ["O", "2i", 0.3641, 0.724, 0.3514], ["N", "2i", 0.1631, 0.8035, 0.3751], ["N", "2i", 0.1722, 0.8839, 0.7287], ["N", "2i", 0.1972, 0.0515, 0.9762], ["N", "2i", 0.2291, 0.2537, 0.0823], ["N", "2i", 0.3146, 0.3533, 0.3985]], "relaxed_in": "r²SCAN+rVV10", "starting_structure": "a measured one from the Crystallography Open Database"}, "values": {"band_gap_eV": 3.64, "gap_type": "indirect", "valence_top_at": "zone-boundary point k = (0, 0.5, 0)", "conduction_bottom_at": "zone-boundary point k = (0.5, 0, −0.5)", "least_direct_gap_eV": 3.69, "least_direct_gap_at": "zone-boundary point k = (0, 0.5, 0)", "band_gap_with_spin_orbit_eV": 3.64}, "ground_state": {"method": "r²SCAN+rVV10", "program": "dft", "energy_above_hull_meV_per_atom": 639, "band_gap_eV": 2.81, "magnetic_order": "none"}, "notes_on_the_results": {"notes": ["Spin–orbit coupling doesn't change the gap in r²SCAN on this structure, and so is taken not to change HSE06's."]}, "run_times": {"this_property": ["HSE06 single point with band energies (38 atoms, 36 k-points, bands at 7 k-points): 76 s on 16 vCPUs (Intel Xeon).", "r²SCAN single point, 2 runs (38 atoms): 9 s (36 k-points) and 19 s (120 k-points) on 16 vCPUs (Intel Xeon).", "r²SCAN single point with band energies, 3 runs (38 atoms, 36 k-points): from 10 s (bands at 15 k-points) to 34 s (bands at 145 k-points) on 16 vCPUs (Intel Xeon), summing to 65 s.", "r²SCAN+SOC single point with band energies (38 atoms, 36 k-points, with a search for the band edges over many further k-points): 27 s on 16 vCPUs (Intel Xeon).", "Together these used 52 vCPU-minutes.", "Of these, the runs added for a study of the band edges with spin–orbit coupling (methods run: r²SCAN, r²SCAN+SOC) used 32 vCPU-minutes.", "A calculation may also rest on runs that weren't added for it."]}}